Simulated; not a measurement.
{"formula": "RbAgFe2Cl8", "space_group": "C2/m", "property": "refractive index and optical absorption", "method": {"name": "r²SCAN+U+rVV10 by independent particles, moved to HSE06's gap, without excitons, local fields, phonons or spin–orbit coupling", "program": "dft", "known_error": "We have no test on magnets, and in our tests on 54 other crystals with direct gaps over 1.2 eV, it missed the refractive index measured below the gap by 3% on average."}, "notes": ["In a magnet one shift for all transitions is crude, and those within an ion's own shell, which colour many such crystals, are missing.", "The onsets share the error of HSE06's gap. In our tests on 44 magnetic insulators of 3d metals, HSE06 missed the measured gap, mostly an edge of absorption, by 0.7 eV on average, and was usually too wide.", "The remaining notes are on the crystal's structure and ground state.", "In our tests on five chlorides and bromides, the gap in r²SCAN with a U was up to 1.5 eV too narrow.", "r²SCAN+U+rVV10 can choose the wrong magnetic order, or give one to a crystal that really has none."], "structure": {"cell": {"a": 10.159, "b": 7.299, "c": 9.311, "beta": 100.45}, "sites": [["Rb", "2a", 0, 0, 0], ["Ag", "2c", 0, 0, 0.5], ["Fe", "4i", 0.4038, 0, 0.716], ["Cl", "4i", 0.2603, 0, 0.5082], ["Cl", "4i", 0.3184, 0, 0.9175], ["Cl", "8j", 0.0345, 0.255, 0.7189]], "relaxed_in": "r²SCAN+U+rVV10 (U = 2.5 eV on Fe)", "starting_structure": "a calculated one from the Alexandria database"}, "values": {"refractive_index_at_long_wavelengths": 1.84, "electronic_permittivity": 3.37, "refractive_index_at_589_nm": 1.96, "refractive_index_at_589_nm_by_polarisation": {"at 27° from c": 1.9, "at 41° from b": 1.99, "at 49° from b": 2.0}, "birefringence_at_long_wavelengths": 0.037, "birefringence_at_589_nm": 0.093, "abbe_number": null, "onset_of_direct_absorption_at_1_per_μm_eV": 2.7, "onset_above_band_gap_eV": 0.0, "onset_of_direct_absorption_at_10_per_μm_eV": 2.8, "direct_absorption_at_589_nm_per_μm": 0, "efficiency_of_an_ideal_solar_cell_0.5_μm_thick_by_direct_absorption_percent": 8.4}, "ground_state": {"method": "r²SCAN+U+rVV10", "program": "dft", "energy_above_hull_meV_per_atom": 24, "magnetic_order": "antiferromagnetic"}, "notes_on_the_results": {"notes": ["Every transition is moved up by 0.94 eV, which makes the least direct gap 2.70 eV, as in HSE06. That is also its band gap.", "The transition across r²SCAN+U+rVV10's least direct gap is weak: its Kane energy 2|p|²/m is 0.07 eV, as a mean over polarisations. That is summed over the 2 transitions within about 0.03 eV of the lowest. No transition at that point up to 3.0 eV higher has a mean Kane energy of 1 eV. But absorption is strong just above that gap, so the transition across the least direct gap doesn't describe the edge.", "Some polarisation reaches 1 per μm at 2.70 eV, and at 2.80 eV all of them do, a spread of 0.10 eV. The first polarisation lies at 35° from b and the last at 30° from c, 83° apart.", "Up to 10 eV, the mean ε₂, smoothed by 0.1 eV, has peaks of 2.8 at 3.0 eV, 2.5 at 4.3 eV, 1.2 at 6.2 eV and 2.2 at 7.3 eV.", "The mean index rises by 0.1997 from 656 to 486 nm, for an Abbe number of 4.8, which doesn't count, since the crystal absorbs at or near those wavelengths.", "Sunlight (AM1.5G) offers 4.0 mA/cm² above the band gap of 2.70 eV, of which a film 500 nm thick on a mirror, with no reflection at its front, absorbs 3.8. With only the radiative loss of a perfect absorber with that gap, a film's efficiency would be 8.4%."]}, "run_times": {"this_property": ["HSE06 single point with band energies (24 atoms, 12 k-points, bands at 5 k-points, spin-polarised): 80 s on 32 vCPUs (Intel Xeon).", "r²SCAN+U+rVV10 single point with independent-particle optics (24 atoms, 64 k-points, 32-point k-mesh for the optics, 256 bands, k·p interpolation between the k-points, spin-polarised): 3.3 min on 16 vCPUs (Intel Xeon).", "r²SCAN+U+rVV10 single point with independent-particle optics (24 atoms, 64 k-points, 1 k-point for the optics, 64 empty bands, spin-polarised): 85 s on 16 vCPUs (Intel Xeon).", "Together these used 2.0 vCPU-hours."]}}